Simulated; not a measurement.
{"formula": "NiPdPtSn", "space_group": "P4/nmm", "property": "plasma frequency and Fermi velocity", "method": {"name": "r²SCAN", "program": "The DFT code and BoltzTraP2 26.3.1", "known_error": "In our tests on 28 metals, its plasma frequencies missed the measured ones by 13% in the median and were mostly too high, most of all in the magnets Fe and FeSn, at 1.7 and 2.6 times the measured."}, "notes": ["BoltzTraP2 interpolated the bands from 2601 irreducible k-points. The sums over the Fermi surface are at 300 K, without spin–orbit coupling. The plasma frequency is Drude's, unscreened. All electrons are taken to have one mean free path λ, which isn't calculated. Correlations that make electrons heavier are left out."], "values": {"plasma_frequency_eV": 4.93, "rms_fermi_velocity_1e5_m_per_s": 5.47, "resistivity_times_mean_free_path_1e-16_ohm_m2": 12.0, "lowest_plasma_frequency_eV": 4.45, "highest_plasma_frequency_eV": 5.77, "resistivity_times_mean_free_path_along_best_axis_1e-16_ohm_m2": 9.32, "resistivity_times_mean_free_path_along_worst_axis_1e-16_ohm_m2": 14.0}, "structure": {"origin_choice": 2, "cell": {"a": 4.024, "c": 7.437}, "sites": [["Ni", "2a", 0.75, 0.25, 0], ["Pd", "2b", 0.75, 0.25, 0.5], ["Pt", "2c", 0.25, 0.25, 0.2232], ["Sn", "2c", 0.25, 0.25, 0.761]], "relaxed_in": "r²SCAN", "starting_structure": "a calculated one from the Alexandria database"}, "ground_state": {"method": "r²SCAN", "program": "dft", "energy_above_hull_meV_per_atom": 89, "magnetic_order": "none"}, "notes_on_the_results": {"notes": ["The plasma frequency is 4.45 eV in the ab plane and 5.77 along c, with a root mean square of 4.93. On their own k-mesh, these sums have 0.47 states per eV and atom at the Fermi level.", "The resistivity times λ is 14.0 × 10⁻¹⁶ Ω m² in the ab plane and 9.32 along c, with a harmonic mean of 12.0."]}, "run_times": {"this_property": ["r²SCAN single point with band energies, 2 runs (8 atoms, 384 k-points): 31 s (bands at 72 k-points) and 50 s (bands at 168 k-points) on 4 vCPUs (Intel Xeon).", "r²SCAN single point with band energies, 9 runs (8 atoms, 384 k-points): from 9 s to 15 s (both of those: bands at 867 k-points) on 16 vCPUs (AMD EPYC), summing to 98 s.", "BoltzTraP2, band interpolation and Boltzmann transport, 5 runs (8 atoms, 7 bands): from 7 s (72 irreducible k-points) to 57 s (2,601 irreducible k-points) on 4 vCPUs (AMD EPYC), summing to 95 s.", "Together these used 38 vCPU-minutes."]}}